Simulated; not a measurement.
{"formula": "Ag8GeS6", "space_group": "Pna2_1", "property": "point defect", "of": {"defect": "S vacancy", "site": ["S", "4a", 0.1204, 0.2709, -0.0056]}, "method": {"name": "HSE06 supercell at one k-point, with the atoms held where r²SCAN left them after a search in PBEsol, and corrected for its size", "program": "VASP 6.6.1, with our DFT code for the band gap and the permittivities, and pydefect 0.10.1 for the correction", "known_error": "Seven anion vacancies' levels were 0.5 eV from measured ones on average."}, "notes": ["Only the nearest neighbours are listed, so longer bonds may be left out.", "The remaining notes are on the crystal's structure and ground state.", "r²SCAN puts Cu's and Ag's filled d levels too high, so such a compound's gap is typically 0.6 to 1.1 eV too narrow, and can close."], "caution": "Some of these results are doubtful; see the notes after them.", "values": {"host_band_gap_eV": 1.53, "stable_charges": [2, 0], "further_charges_may_be_stable": true, "transition_levels": [{"charges": "+2/0", "above_valence_band_eV": 0.39, "below_conduction_band_eV": 1.14}]}, "structure": {"cell": {"a": 15.187, "b": 7.489, "c": 10.618}, "sites": [["Ag", "4a", 0.0137, 0.0175, 0], ["Ag", "4a", 0.059, 0.2337, 0.2236], ["Ag", "4a", 0.0683, 0.5725, 0.9048], ["Ag", "4a", 0.0911, 0.6064, 0.5825], ["Ag", "4a", 0.1324, 0.2698, 0.7582], ["Ag", "4a", 0.2234, 0.0057, 0.9714], ["Ag", "4a", 0.2305, 0.8765, 0.5755], ["Ag", "4a", 0.2407, 0.6353, 0.7945], ["Ge", "4a", 0.1234, 0.7317, 0.2372], ["S", "4a", 0.004, 0.7274, 0.1164], ["S", "4a", 0.1139, 0.8259, 0.7549], ["S", "4a", 0.1204, 0.2709, -0.0056], ["S", "4a", 0.1217, 0.4942, 0.3631], ["S", "4a", 0.1276, 0.9727, 0.3612], ["S", "4a", 0.2402, 0.7286, 0.1125]], "relaxed_in": "r²SCAN", "starting_structure": "a measured one from the Crystallography Open Database"}, "ground_state": {"method": "r²SCAN", "program": "our DFT code", "energy_above_hull_meV_per_atom": 0, "magnetic_order": "none"}, "notes_on_the_results": {"notes": ["Charges from +2 to 0 were calculated, in a supercell of 120 atoms whose images lie 13.0 Å apart. There, at one mean-value k-point, away from Γ, VASP relaxed eight defect structures with PBEsol, and then, with r²SCAN, the best at each charge that the defect held. A relaxation stops, often at its first step in the second functional, once it is predicted to gain under 4 meV more in the first or 8 meV in the second, and that gain is counted. One that runs out of steps may have up to 50 meV left. The size correction (after Kumagai and Oba) uses a static permittivity taken as 13.6 to 17.6 by axis. In our DFT code's perturbation theory with r²SCAN a polar vibration is too near zero in frequency to fix the permittivity, and that vibration is taken as real and very soft. Of three sites it is on the one that is lowest at a charge of +2, by 0.77 and 1.00 eV in PBEsol. Its other charges were started only there, and on another site its levels may differ. Of the six sites that S has, only three were calculated.", "VASP then ran HSE06 on two of the defect's structures and on the perfect cell, with the atoms held. Those are the states that were stable in r²SCAN or might become so, and the hybrid hasn't tested any other charge. The valence-band top is the perfect cell's highest level, moved by r²SCAN's step from its k-point to the true top, and the gap of 1.5 eV is HSE06's by our DFT code.", "As the Fermi level rises through the gap, the defect's charge goes from +2 to 0. (+2/0) lies 0.39 eV above the valence-band top and 1.14 eV below the conduction-band bottom. It takes more than one electron at once, and there the charge +1 lies at most 0.39 eV higher (which is what a free hole adds to the charge of 0), so the size of any negative U isn't known. No negative state was found to be stable in the gap.", "Counting from the valence-band top, the study from r²SCAN's energies, in the same gap, has (+2/0) at 0.29 eV.", "At a charge of +2, one Ag atom nearby moves 1.4 Å away from the site, and then has 3 S at 2.47 to 2.57 Å and 2 Ag at 2.92 Å, while 5 other Ag atoms move 0.9 to 1.4 Å. At a charge of 0, one Ag atom nearby moves 1.2 Å, and then has 3 S at 2.44 to 2.79 Å and 4 Ag at 2.89 to 2.97 Å, while 6 other Ag atoms move 0.6 to 0.9 Å.", "No run was made at a negative charge, since the search stops where PBEsol shows no level of the defect's own for more electrons, so such a state isn't ruled out."]}, "run_times": {"this_property": ["Our DFT code, r²SCAN single point (60 atoms, 12 k-points): 22 s on 16 vCPUs (AMD EPYC).", "Our DFT code, HSE06 single point (60 atoms, 4 k-points): 5.1 min on 32 vCPUs (AMD EPYC).", "Our DFT code, r²SCAN single point with band energies (60 atoms, 16 k-points, bands at 4 k-points): 32 s on 16 vCPUs (AMD EPYC).", "Our DFT code, r²SCAN DFPT Γ-point phonons, permittivity and Born charges with their ground state (60 atoms, 24 k-points, 90-point k-mesh for the density and further k-points of its own for the field's response): 20 min on 32 vCPUs (AMD EPYC).", "pydefect, finite-size charge corrections, 8 runs: 2 to 4 s each on 4 vCPUs (AMD EPYC), summing to 21 s.", "Its runs, timed or not, include those on the perfect crystal, and the semilocal search for the defect's structures."]}}